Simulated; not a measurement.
{"formula": "CaNi2O3(O2)", "space_group": "Pmmn", "property": "electric field gradients and quadrupole couplings", "method": {"name": "r²SCAN+U (U = 2.4 eV on Ni)", "program": "our DFT code", "known_error": "In our tests on 74 crystals, none a known magnet or with a U, 83 quadrupole couplings lay typically 10% from the measured ones, but small ones can be far off, and in four salts with nearly degenerate d orbitals Fe's Mössbauer splittings were mostly 1.6 to 3 times too large."}, "notes": ["The gradients are for atoms at rest. Vzz is the tensor's principal value of largest size. A coupling is the size of eQVzz/h, for the isotope's tabulated quadrupole moment Q (Stone, IAEA, INDC(NDS)-0833, 2021). A site's number counts its element's sites in the structure's order.", "The gradient at Ni is less sure than the known error says. In our repeats of gradients over 0.3 × 10²¹ V/m² that passed our other checks, our DFT code's and VASP's sizes differed by over a quarter at 17 of 48 sites of Ni and 12 of 44 of Ir, against 4% of all others.", "The gradients are those of the magnetic state, whose order, uneven filling of the orbitals or slight distortion can give a site a gradient or an asymmetry that the structure's symmetry forbids. Where it makes a site's atoms differ, the largest is given. An NQR line leaves out the hyperfine field of that order, which would split it.", "The remaining notes are on the crystal's structure and ground state.", "In our tests on oxides, the gap in r²SCAN with a U missed measured ones by 0.5 eV on average, and was about as often too wide as too narrow.", "r²SCAN+U can choose the wrong magnetic order, or give one to a crystal that really has none."], "caution": "The crystal's structure or ground state is in some doubt; see the notes after the results.", "structure": {"origin_choice": 2, "cell": {"a": 3.633, "b": 10.413, "c": 5.433}, "sites": [["Ca", "2a", 0.25, 0.25, 0.0584], ["Ni", "4e", 0.25, 0.6002, 0.5134], ["O", "2b", 0.25, 0.75, 0.6811], ["O", "4e", 0.25, 0.068, 0.3955], ["O", "4e", 0.25, 0.6792, 0.1881]], "relaxed_in": "r²SCAN+U (U = 2.4 eV on Ni)", "starting_structure": "a calculated one from the Alexandria database"}, "values": {"sites": {"Ca": {"Vzz_1e21_V_per_m2": 5.32, "asymmetry": 0.75, "isotope": "43Ca", "quadrupole_coupling_size_MHz": 5.25, "highest_NQR_line_MHz": 1.06}, "Ni": {"Vzz_1e21_V_per_m2": 0.97, "asymmetry": 0.13, "isotope": "61Ni", "quadrupole_coupling_size_MHz": 3.8, "highest_NQR_line_MHz": 1.91}, "O1": {"Vzz_1e21_V_per_m2": -11.6, "asymmetry": 0.75, "Vzz_axis": "along a", "isotope": "17O", "quadrupole_coupling_size_MHz": 7.16, "highest_NQR_line_MHz": 1.97}, "O2": {"Vzz_1e21_V_per_m2": -6.78, "asymmetry": 0.6, "Vzz_axis": "at 79° to its shortest bond (to Ni)", "isotope": "17O", "quadrupole_coupling_size_MHz": 4.2, "highest_NQR_line_MHz": 1.19}, "O3": {"Vzz_1e21_V_per_m2": 28.0, "asymmetry": 0.37, "Vzz_axis": "along b (towards a neighbouring O)", "isotope": "17O", "quadrupole_coupling_size_MHz": 17.3, "highest_NQR_line_MHz": 5.07}}}, "ground_state": {"method": "r²SCAN+U", "program": "our DFT code", "energy_above_hull_meV_per_atom": 124, "magnetic_order": "antiferromagnetic"}, "notes_on_the_results": {"notes": ["By Löwdin's projections, O1's p orbital along the axis of Vzz holds 1.84 electrons, and the two across it 1.58 each on average; O2's p orbital along the axis of Vzz holds 1.81 electrons, and the two across it 1.62 each on average; O3's p orbital along the axis of Vzz holds 1.06 electrons, and the two across it 1.80 each on average. These counts move charge from anions to cations, so they compare only between sites with like neighbours, and to about 0.03 electron. In our tests such counts followed large changes of a gradient, but not always those of about 10%.", "The remaining notes are on the crystal's structure and ground state.", "The electrons with a U may settle in several states, and this is the lowest that a search found in this cell."]}, "run_times": {"this_property": ["Our DFT code, r²SCAN+U single point with electric field gradients (32 atoms, 240 k-points, spin-polarised): 87 s on 16 vCPUs (AMD EPYC).", "Our DFT code, r²SCAN+U single point (32 atoms, 240 k-points, spin-polarised): 1.9 min on 16 vCPUs (AMD EPYC).", "Together these used 54 vCPU-minutes."]}}